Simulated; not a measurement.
{"formula": "RbPbAs", "space_group": "P6_3mc", "property": "spin–orbit splittings at the band edges", "method": {"name": "r²SCAN with spin–orbit coupling", "program": "dft", "known_error": "In our tests on 11 semiconductors with no atom heavier than tellurium, r²SCAN's split-off energies were typically 5% under the measured ones (in Carrier and Wei, arXiv:cond-mat/0403409), while its gaps are usually too narrow, and its spin splittings have had only one test against measurement (Sakano et al., arXiv:1205.3005)."}, "notes": ["The bands, and so the gap, were made self-consistent with spin–orbit coupling, with no atom moved.", "Coordinates of k are in the reciprocal axes of the conventional cell.", "The remaining notes are on the crystal's structure and ground state.", "The ground state's two gaps alone don't show whether spin–orbit coupling has inverted the bands.", "Without spin–orbit coupling, the gap in r²SCAN+rVV10 of a compound of Pb, Bi or Po can be far wider than the real one, as it is in PbTe and Bi₂Te₃.", "With spin–orbit coupling a gap in r²SCAN+rVV10 is usually too narrow, unless the bands are inverted, so it needn't be nearer the real one than the gap without."], "caution": "Some of these results are doubtful; see the notes after them.", "values": {"r²SCAN_gap_without_the_coupling_eV": 0.58, "r²SCAN_gap_with_the_coupling_eV": 0.36, "valence_top_at": "near k = (0.05, 0.04, 0)", "conduction_bottom_at": "near k = (0.04, 0, 0)", "valence_spin_splitting_meV": 140, "conduction_spin_splitting_meV": 300, "conduction_spin_splitting_coefficient_α_eV_Å": 2.3}, "structure": {"cell": {"a": 4.307, "c": 12.937}, "sites": [["Rb", "2b", "1/3", "2/3", 0], ["Pb", "2a", 0, 0, 0.2221], ["As", "2b", "1/3", "2/3", 0.3256]], "relaxed_in": "r²SCAN+rVV10", "starting_structure": "a calculated one, made by putting other elements into a structure from the Materials Project or the Crystallography Open Database and relaxing it with the learned potential PET-OMat"}, "ground_state": {"method": "r²SCAN+rVV10", "program": "dft", "energy_above_hull_meV_per_atom": 0, "magnetic_order": "none"}, "notes_on_the_results": {"notes": ["In so narrow a gap the coupling may have inverted the bands, which this calculation doesn't check.", "Without the coupling, neither edge is a threefold level that lies clear of the other bands, so no split-off energy is given.", "Spins at the valence edge: the band's two branches lie 138 meV apart. The edge lies 0.127 Å⁻¹ from Γ, where time reversal makes them meet, and 400 meV higher than the band there. That is more than the splitting, so the edge has been moved by something else, and no linear coefficient describes it. Close to Γ the band's branches part by 2αk, with α of 0.51 eV Å across [0 0 1] and next to nothing along it, which doesn't count as the edge's.", "Spins at the conduction edge: the band's two branches lie 303 meV apart. The edge lies 0.070 Å⁻¹ from Γ, where time reversal makes them meet, and 94 meV lower than the band there. Near Γ they part by 2αk, with a linear coefficient α of 2.26 eV Å across [0 0 1] and next to nothing along it. The spins circle round the point at right angles to k, in Rashba's pattern. Their component along any one axis makes up at most 50% of their squared length, with each direction of k weighted by its splitting squared. Rashba's pattern makes up 100% of the spins' squared length, with the same weights."]}, "run_times": {"this_property": ["r²SCAN single point, 2 runs (6 atoms): 6 s (54 k-points) and 9 s (243 k-points) on 4 vCPUs (Intel Xeon).", "r²SCAN single point with band energies, 5 runs (6 atoms, 147 k-points): from 8 s (bands at 14 k-points) to 18 s (bands at 83 k-points) on 4 vCPUs (Intel Xeon), summing to 54 s.", "r²SCAN+SOC single point with band energies (6 atoms, 147 k-points, with a search for the band edges over many further k-points): 9 s on 16 vCPUs (AMD EPYC).", "Together these used 7.0 vCPU-minutes."]}}